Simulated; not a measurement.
{"series": "A free film of a compound in the phase monoclinic (P2₁/c) with (100) faces, 6 layers of cations thick, at its crystal's own lattice, with 1 × (O added as a peroxide) on each face of the cell", "what_changes": "the compound", "about": "These values are gathered from the members' own records, and the series may have further members that aren't given here. A pair of members is compared in the methods that have both. The methods disagree on it if two put it in opposite orders, each by more than any stated margin, and it's otherwise too close to tell if one is within that margin. Signs are counted likewise. A percentage is null where the mean size is within the margin. Agreement between methods doesn't show that they're right.", "quantities": [{"quantity": "the mean surface energy of its two faces, against free O2 at 0 K, in J/m²", "methods_and_checks": ["Single points, in VASP unless another code is named, on r²SCAN+rVV10 structures that the learned potential PET-MAD searched, at 0 K with static nuclei. One-shot HSE06 is HSE06's energy and levels on r²SCAN+rVV10's orbitals, without self-consistency. It hasn't been checked against measurements. A search with twice the effort, from another seed, found a lower form, by over 0.02 J/m², in 3 of 34 films with an ending or moved ions that keep their phase. The largest gain was 0.09 J/m², or 8% of their mean surface energy. The records give the forms so found, but a film with no such start may have missed as much."], "members": [{"member": "HfO2", "r²SCAN+rVV10": 2.44, "r²SCAN": 2.264, "PBEsol": 2.023, "LDA": 2.081, "one-shot HSE06": 2.209, "HSE06": 2.201}, {"member": "ZrO2", "r²SCAN+rVV10": 2.146, "r²SCAN": 1.989, "PBEsol": 1.751, "LDA": 1.799, "one-shot HSE06": 1.974, "HSE06": 1.963}, {"member": "Hf0.5Zr0.5O2", "r²SCAN+rVV10": 2.276, "r²SCAN": 2.106, "PBEsol": 1.874, "LDA": 1.934, "one-shot HSE06": 2.067, "HSE06": 2.057}], "agreement": {"margin": 0.02, "all methods": {"on_each_member's_sign": {"agree": 3, "disagree": 0}, "on_each_pair's_order": {"agree": 3, "disagree": 0}}, "r²SCAN against r²SCAN+rVV10": {"on_each_member's_sign": {"agree": 3, "disagree": 0}, "on_each_pair's_order": {"agree": 3, "disagree": 0}, "mean_difference": -0.168, "mean_absolute_difference_as_percent_of_the_mean_size": 7.3, "mean_absolute_difference_in_changes_between_members_as_percent_of_their_mean_size": 6.5}, "PBEsol against r²SCAN+rVV10": {"on_each_member's_sign": {"agree": 3, "disagree": 0}, "on_each_pair's_order": {"agree": 3, "disagree": 0}, "mean_difference": -0.405, "mean_absolute_difference_as_percent_of_the_mean_size": 17.7, "mean_absolute_difference_in_changes_between_members_as_percent_of_their_mean_size": 7.5}, "LDA against r²SCAN+rVV10": {"on_each_member's_sign": {"agree": 3, "disagree": 0}, "on_each_pair's_order": {"agree": 3, "disagree": 0}, "mean_difference": -0.349, "mean_absolute_difference_as_percent_of_the_mean_size": 15.3, "mean_absolute_difference_in_changes_between_members_as_percent_of_their_mean_size": 5.8}, "one-shot HSE06 against r²SCAN+rVV10": {"on_each_member's_sign": {"agree": 3, "disagree": 0}, "on_each_pair's_order": {"agree": 3, "disagree": 0}, "mean_difference": -0.204, "mean_absolute_difference_as_percent_of_the_mean_size": 8.9, "mean_absolute_difference_in_changes_between_members_as_percent_of_their_mean_size": 20.1}, "HSE06 against r²SCAN+rVV10": {"on_each_member's_sign": {"agree": 3, "disagree": 0}, "on_each_pair's_order": {"agree": 3, "disagree": 0}, "mean_difference": -0.214, "mean_absolute_difference_as_percent_of_the_mean_size": 9.3, "mean_absolute_difference_in_changes_between_members_as_percent_of_their_mean_size": 19.0}}}, {"quantity": "the film's energy over the compound's usual crystal, against free O2 at 0 K, in meV per cation", "methods_and_checks": ["Single points, in VASP unless another code is named, on r²SCAN+rVV10 structures that the learned potential PET-MAD searched, at 0 K with static nuclei. One-shot HSE06 is HSE06's energy and levels on r²SCAN+rVV10's orbitals, without self-consistency. It hasn't been checked against measurements. A search with twice the effort, from another seed, found a lower form, by over 0.02 J/m², in 3 of 34 films with an ending or moved ions that keep their phase. The largest gain was 0.09 J/m², or 8% of their mean surface energy. The records give the forms so found, but a film with no such start may have missed as much."], "members": [{"member": "HfO2", "r²SCAN+rVV10": 690.5, "r²SCAN": 640.7, "PBEsol": 572.5, "LDA": 588.9, "one-shot HSE06": 625.1, "HSE06": 622.9}, {"member": "ZrO2", "r²SCAN+rVV10": 618.3, "r²SCAN": 573.1, "PBEsol": 504.3, "LDA": 518.4, "one-shot HSE06": 568.7, "HSE06": 565.5}, {"member": "Hf0.5Zr0.5O2", "r²SCAN+rVV10": 649.7, "r²SCAN": 601.3, "PBEsol": 534.9, "LDA": 552.2, "one-shot HSE06": 590.1, "HSE06": 587.3}], "agreement": {"margin": 3.0, "all methods": {"on_each_member's_sign": {"agree": 3, "disagree": 0}, "on_each_pair's_order": {"agree": 3, "disagree": 0}}, "r²SCAN against r²SCAN+rVV10": {"on_each_member's_sign": {"agree": 3, "disagree": 0}, "on_each_pair's_order": {"agree": 3, "disagree": 0}, "mean_difference": -47.8, "mean_absolute_difference_as_percent_of_the_mean_size": 7.3, "mean_absolute_difference_in_changes_between_members_as_percent_of_their_mean_size": 6.4}, "PBEsol against r²SCAN+rVV10": {"on_each_member's_sign": {"agree": 3, "disagree": 0}, "on_each_pair's_order": {"agree": 3, "disagree": 0}, "mean_difference": -116.0, "mean_absolute_difference_as_percent_of_the_mean_size": 17.7, "mean_absolute_difference_in_changes_between_members_as_percent_of_their_mean_size": 5.5}, "LDA against r²SCAN+rVV10": {"on_each_member's_sign": {"agree": 3, "disagree": 0}, "on_each_pair's_order": {"agree": 3, "disagree": 0}, "mean_difference": -99.7, "mean_absolute_difference_as_percent_of_the_mean_size": 15.3, "mean_absolute_difference_in_changes_between_members_as_percent_of_their_mean_size": 5.7}, "one-shot HSE06 against r²SCAN+rVV10": {"on_each_member's_sign": {"agree": 3, "disagree": 0}, "on_each_pair's_order": {"agree": 3, "disagree": 0}, "mean_difference": -58.2, "mean_absolute_difference_as_percent_of_the_mean_size": 8.9, "mean_absolute_difference_in_changes_between_members_as_percent_of_their_mean_size": 21.9}, "HSE06 against r²SCAN+rVV10": {"on_each_member's_sign": {"agree": 3, "disagree": 0}, "on_each_pair's_order": {"agree": 3, "disagree": 0}, "mean_difference": -60.9, "mean_absolute_difference_as_percent_of_the_mean_size": 9.3, "mean_absolute_difference_in_changes_between_members_as_percent_of_their_mean_size": 20.5}}}, {"quantity": "the film's gap, in eV", "methods_and_checks": ["Single points, in VASP unless another code is named, on r²SCAN+rVV10 structures that the learned potential PET-MAD searched, at 0 K with static nuclei. One-shot HSE06 is HSE06's energy and levels on r²SCAN+rVV10's orbitals, without self-consistency. The crystals' ionisation energies in HSE06, one-shot or self-consistent, against 9 from photoemission on oxides and GaN: 7% off on average (our mark is 10%), and 3 are too large in size; the changes between them are 71% off (mark 50%), and 24 of 27 go the right way. This missed our marks. A search with twice the effort, from another seed, found a lower form, by over 0.02 J/m², in 3 of 34 films with an ending or moved ions that keep their phase. The largest gain was 0.09 J/m², or 8% of their mean surface energy. The records give the forms so found, but a film with no such start may have missed as much. One-shot gaps are wider than self-consistent ones by 10% in TiO2, 32% in CeO2, and within 5% of them in our other compounds that had both."], "members": [{"member": "HfO2", "r²SCAN+rVV10": 3.27, "one-shot HSE06": 4.61, "HSE06": 4.45}, {"member": "ZrO2", "r²SCAN+rVV10": 3.63, "one-shot HSE06": 4.87, "HSE06": 4.76}, {"member": "Hf0.5Zr0.5O2", "r²SCAN+rVV10": 3.12, "one-shot HSE06": 4.44, "HSE06": 4.28}], "agreement": {"margin": 0.05, "all methods": {"on_each_member's_sign": {"agree": 3, "disagree": 0}, "on_each_pair's_order": {"agree": 3, "disagree": 0}}, "one-shot HSE06 against r²SCAN+rVV10": {"on_each_member's_sign": {"agree": 3, "disagree": 0}, "on_each_pair's_order": {"agree": 3, "disagree": 0}, "mean_difference": 1.3, "mean_absolute_difference_as_percent_of_the_mean_size": 38.9, "mean_absolute_difference_in_changes_between_members_as_percent_of_their_mean_size": 19.6}, "HSE06 against r²SCAN+rVV10": {"on_each_member's_sign": {"agree": 3, "disagree": 0}, "on_each_pair's_order": {"agree": 3, "disagree": 0}, "mean_difference": 1.16, "mean_absolute_difference_as_percent_of_the_mean_size": 34.6, "mean_absolute_difference_in_changes_between_members_as_percent_of_their_mean_size": 9.8}}}, {"quantity": "the crystal's ionisation energy through the film's faces, as their mean, in eV", "methods_and_checks": ["Single points, in VASP unless another code is named, on r²SCAN+rVV10 structures that the learned potential PET-MAD searched, at 0 K with static nuclei. One-shot HSE06 is HSE06's energy and levels on r²SCAN+rVV10's orbitals, without self-consistency. The crystals' ionisation energies in HSE06, one-shot or self-consistent, against 9 from photoemission on oxides and GaN: 7% off on average (our mark is 10%), and 3 are too large in size; the changes between them are 71% off (mark 50%), and 24 of 27 go the right way. This missed our marks. A search with twice the effort, from another seed, found a lower form, by over 0.02 J/m², in 3 of 34 films with an ending or moved ions that keep their phase. The largest gain was 0.09 J/m², or 8% of their mean surface energy. The records give the forms so found, but a film with no such start may have missed as much. One-shot gaps are wider than self-consistent ones by 10% in TiO2, 32% in CeO2, and within 5% of them in our other compounds that had both."], "members": [{"member": "HfO2", "r²SCAN+rVV10": 8.59, "one-shot HSE06": 9.33, "HSE06": 9.39}, {"member": "ZrO2", "r²SCAN+rVV10": 7.88, "one-shot HSE06": 8.62, "HSE06": 8.64}, {"member": "Hf0.5Zr0.5O2", "r²SCAN+rVV10": 8.41, "one-shot HSE06": 9.15, "HSE06": 9.2}], "agreement": {"margin": 0.05, "all methods": {"on_each_member's_sign": {"agree": 3, "disagree": 0}, "on_each_pair's_order": {"agree": 3, "disagree": 0}}, "one-shot HSE06 against r²SCAN+rVV10": {"on_each_member's_sign": {"agree": 3, "disagree": 0}, "on_each_pair's_order": {"agree": 3, "disagree": 0}, "mean_difference": 0.74, "mean_absolute_difference_as_percent_of_the_mean_size": 8.9, "mean_absolute_difference_in_changes_between_members_as_percent_of_their_mean_size": 0.0}, "HSE06 against r²SCAN+rVV10": {"on_each_member's_sign": {"agree": 3, "disagree": 0}, "on_each_pair's_order": {"agree": 3, "disagree": 0}, "mean_difference": 0.783, "mean_absolute_difference_as_percent_of_the_mean_size": 9.4, "mean_absolute_difference_in_changes_between_members_as_percent_of_their_mean_size": 5.6}}}, {"quantity": "the energy of the change from the bare film, against free O2 at 0 K, in eV for each (O added as a peroxide)", "methods_and_checks": ["Single points, in VASP unless another code is named, on r²SCAN+rVV10 structures that the learned potential PET-MAD searched, at 0 K with static nuclei. One-shot HSE06 is HSE06's energy and levels on r²SCAN+rVV10's orbitals, without self-consistency. It hasn't been checked against measurements. A search with twice the effort, from another seed, found a lower form, by over 0.02 J/m², in 3 of 34 films with an ending or moved ions that keep their phase. The largest gain was 0.09 J/m², or 8% of their mean surface energy. The records give the forms so found, but a film with no such start may have missed as much."], "members": [{"member": "HfO2", "r²SCAN+rVV10": 0.405, "r²SCAN": 0.508, "PBEsol": 0.353, "LDA": 0.078, "one-shot HSE06": 0.651, "HSE06": 0.644}, {"member": "ZrO2", "r²SCAN+rVV10": 0.337, "r²SCAN": 0.446, "PBEsol": 0.265, "LDA": -0.032, "one-shot HSE06": 0.601, "HSE06": 0.585}, {"member": "Hf0.5Zr0.5O2", "r²SCAN+rVV10": 0.363, "r²SCAN": 0.464, "PBEsol": 0.303, "LDA": 0.03, "one-shot HSE06": 0.599, "HSE06": 0.587}], "agreement": {"margin": 0.03, "all methods": {"on_each_member's_sign": {"agree": 1, "disagree": 1, "too_close_to_tell": 1}, "on_each_pair's_order": {"agree": 2, "disagree": 0, "too_close_to_tell": 1}}, "r²SCAN against r²SCAN+rVV10": {"on_each_member's_sign": {"agree": 3, "disagree": 0}, "on_each_pair's_order": {"agree": 2, "disagree": 0, "too_close_to_tell": 1}, "mean_difference": 0.104, "mean_absolute_difference_as_percent_of_the_mean_size": 28.3, "mean_absolute_difference_in_changes_between_members_as_percent_of_their_mean_size": 11.8}, "PBEsol against r²SCAN+rVV10": {"on_each_member's_sign": {"agree": 3, "disagree": 0}, "on_each_pair's_order": {"agree": 2, "disagree": 0, "too_close_to_tell": 1}, "mean_difference": -0.0613, "mean_absolute_difference_as_percent_of_the_mean_size": 16.7, "mean_absolute_difference_in_changes_between_members_as_percent_of_their_mean_size": 29.4}, "LDA against r²SCAN+rVV10": {"on_each_member's_sign": {"agree": 1, "disagree": 1, "too_close_to_tell": 1}, "on_each_pair's_order": {"agree": 2, "disagree": 0, "too_close_to_tell": 1}, "mean_difference": -0.343, "mean_absolute_difference_as_percent_of_the_mean_size": 93.1, "mean_absolute_difference_in_changes_between_members_as_percent_of_their_mean_size": 61.8}, "one-shot HSE06 against r²SCAN+rVV10": {"on_each_member's_sign": {"agree": 3, "disagree": 0}, "on_each_pair's_order": {"agree": 2, "disagree": 0, "too_close_to_tell": 1}, "mean_difference": 0.249, "mean_absolute_difference_as_percent_of_the_mean_size": 67.5, "mean_absolute_difference_in_changes_between_members_as_percent_of_their_mean_size": 41.2}, "HSE06 against r²SCAN+rVV10": {"on_each_member's_sign": {"agree": 3, "disagree": 0}, "on_each_pair's_order": {"agree": 2, "disagree": 0, "too_close_to_tell": 1}, "mean_difference": 0.237, "mean_absolute_difference_as_percent_of_the_mean_size": 64.3, "mean_absolute_difference_in_changes_between_members_as_percent_of_their_mean_size": 35.3}}}, {"quantity": "the mean surface stress, in N/m", "methods_and_checks": ["Single points, in VASP unless another code is named, on r²SCAN+rVV10 structures that the learned potential PET-MAD searched, at 0 K with static nuclei. One-shot HSE06 is HSE06's energy and levels on r²SCAN+rVV10's orbitals, without self-consistency. It hasn't been checked against measurements. A search with twice the effort, from another seed, found a lower form, by over 0.02 J/m², in 3 of 34 films with an ending or moved ions that keep their phase. The largest gain was 0.09 J/m², or 8% of their mean surface energy. The records give the forms so found, but a film with no such start may have missed as much."], "members": [{"member": "HfO2", "r²SCAN+rVV10": -0.42}, {"member": "ZrO2", "r²SCAN+rVV10": -0.27}, {"member": "Hf0.5Zr0.5O2", "r²SCAN+rVV10": -0.4}]}]}